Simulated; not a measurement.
{"reaction": "WCl4(OH)2 → WCl4(OH) + OH", "what": "Loss of OH from tetrachlorodihydroxotungsten as a radical, in the gas", "ligands": {"OH": "hydroxo"}, "about": "Each species is calculated as one uncharged molecule in vacuum, in its lowest form found, whatever its form in a real solid, liquid or vapour. Molecules are chosen to fill series, and some have never been made.", "series": ["Loss of X from WCl4X2 as a radical, in the gas", "Loss of OH from W(OH)ₙCl₆₋ₙ as a radical, in the gas"], "method": {"program": "The DFT code, in Gaussian basis sets, with all electrons and scalar relativity (X2C).", "structures": "Shapes, conformers and spins were searched with the learned potential OrbMol-v2. The lowest few of each spin were then relaxed in PBE0-D3(BJ), which also gave the harmonic vibrations. That used x2c-TZVPPall on C and H, and the energies' basis on other atoms.", "energies": "Single points on those structures, each with a search for lower electronic states, in x2c-TZVPPall (quadruple zeta from K on) with added diffuse functions, and with no counterpoise correction. Open shells are unrestricted, and so is a singlet where that lowers it. Each species has the spin that is lowest in ωB97M-V, which is the main method. ωB97M(2) is a double hybrid. Its second-order term can fail badly for a partly filled d shell, above all in the first row.", "CCSD(T)": "On restricted Hartree–Fock orbitals, in x2c-TZVPPall, plus MP2's change on going to x2c-QZVPPall with added diffuse functions. Hf to Hg instead have cc-pwCVTZ-PP and cc-pwCVQZ-PP, with core potentials. The valence is correlated, with any shells just under it, and the rest is frozen. It isn't extrapolated to a complete basis.", "thermal_terms": "An ideal gas at 1 bar, of rigid rotors with PBE0-D3(BJ)'s unscaled harmonic vibrations. The entropy of modes under about 100 cm⁻¹ is damped by Grimme's formula. Only one conformer counts, so entropies and free energies of floppy molecules are rough. All the methods share these terms, and the spin–orbit shift.", "charges_and_bond_orders": "Intrinsic charges and spin populations come from the DFT code's own form of intrinsic atomic orbitals, and bond orders are Wiberg–Mayer indices in similar orbitals.", "spin_orbit_coupling": "Its shift is that of self-consistent two-component PBE0, in a triple-zeta basis with spin–orbit core potentials on heavy atoms. A light degenerate radical has its first-order lowering instead, and a free F, Cl or Br atom has its hydride's shift plus that lowering (an atom's from the DFT code's built-in PBE atom)."}, "check_against_measurements": "This reaction counts as unchecked, as the check had too few cases like it. On 30 measured transition metals' bond enthalpies (nearly all to F, Cl or methyl, and none of them to Zr or Hf), ωB97M-V is off by a mean of 18 kJ/mol (4.8%), and passes the marks that were set beforehand.", "check_of_the_search": "Of 139 random reactions that were searched again, with 2.5 times the effort and other random starts, 0 of 263 species and 2 of 32 saddles came out over 4 kJ/mol lower. The largest fall in a barrier was 41 kJ/mol (13%). The reaction enthalpies moved by a mean of 0.1 kJ/mol (0.04%). That leaves out 1 whose repeat hadn't ended.", "products_less_reactants": {"enthalpy_at_298_K_kJ_per_mol": {"ωB97M-V": 271.4, "PBE0-D3(BJ)": 283.8, "r²SCAN-D4": 311.6, "ωB97M(2)": 294.1, "CCSD(T)": 290.8}, "agreement": "The 5 values agree on its sign. They span 40 kJ/mol, or 15% of ωB97M-V's.", "its_parts_kJ_per_mol": {"ωB97M-V electronic energy": 289.2, "spin–orbit shift": -8.4, "PBE0-D3(BJ) zero-point energy": -14.7, "heating to 298 K": 5.3}, "PBE0-D3(BJ)_entropy_at_298_K_J_per_mol_K": 172, "ωB97M-V_Gibbs_energy_at_1_bar_kJ_per_mol": {"298 K": 220, "500 K": 185, "700 K": 151}, "D3(BJ)_dispersion's_part_of_PBE0's_value_kJ_per_mol": 7.6}, "the_broken_bond_in_PBE0-D3(BJ)": {"ligand": "OH", "distances_Å": {"W–O": 1.841}, "bond_order": 1.1, "relaxed_force_constant_N_per_m": 449, "ligand's_intrinsic_charge_e": -0.2, "ligand's_Bader_charge_e": -0.43, "electronic_energy_to_part_the_unrelaxed_fragments_kJ_per_mol": 418, "their_relaxation_afterwards_kJ_per_mol": {"the rest": -115, "the ligand": 0}}, "ceilings_on_the_rate": {"method": "A rough ceiling, as no path was searched: the equilibrium constant, times the rate at which the two products would rejoin if every collision of hard spheres 5 Å across did so, and at most kT/h. A barrier to rejoining, a change of spin or the need to line up makes the real rate lower, perhaps by powers of ten. It's the forward rate alone, in the high-pressure limit, so a small molecule at a reactor's pressure can be far slower, and a surface far faster. The rates aren't checked against measurements, and an error of 10 kJ/mol changes one 8-fold at 300 °C. The methods share their entropies, whose error can be tenfold too, and isn't in the spread.", "200 °C": {"log10_of_the_rate_per_s": {"ωB97M-V": -11.0, "PBE0-D3(BJ)": -12.4, "r²SCAN-D4": -15.4, "ωB97M(2)": -13.5, "CCSD(T)": -13.1}, "spread_across_methods_in_powers_of_ten": 4.4, "in_ωB97M-V": {"set_by": "the products' parting", "ΔH_kJ_per_mol": 271, "log10_of_the_prefactor_of_exp(−ΔH/RT)_per_s": 18.9}}, "300 °C": {"log10_of_the_rate_per_s": {"ωB97M-V": -5.8, "PBE0-D3(BJ)": -7.0, "r²SCAN-D4": -9.5, "ωB97M(2)": -7.9, "CCSD(T)": -7.6}, "spread_across_methods_in_powers_of_ten": 3.7, "in_ωB97M-V": {"set_by": "the products' parting", "ΔH_kJ_per_mol": 270, "log10_of_the_prefactor_of_exp(−ΔH/RT)_per_s": 18.8}}, "400 °C": {"log10_of_the_rate_per_s": {"ωB97M-V": -2.2, "PBE0-D3(BJ)": -3.2, "r²SCAN-D4": -5.3, "ωB97M(2)": -4.0, "CCSD(T)": -3.7}, "spread_across_methods_in_powers_of_ten": 3.1, "in_ωB97M-V": {"set_by": "the products' parting", "ΔH_kJ_per_mol": 270, "log10_of_the_prefactor_of_exp(−ΔH/RT)_per_s": 18.7}}}, "species": [{"species": "WCl4(OH)2", "name": "tetrachlorodihydroxotungsten", "formula": "H2Cl4O2W", "spin": "singlet", "starts_relaxed": {"by the learned potential": 32, "by DFT, until clearly higher": 3}, "in_PBE0-D3(BJ)": {"bonds_to_the_centre": [{"ligand": "Cl", "count": 1, "distances_Å": {"W–Cl": 2.386}, "bond_order": 0.7, "relaxed_force_constant_N_per_m": 146, "ligand's_intrinsic_charge_e": -0.4}, {"ligand": "Cl", "count": 2, "distances_Å": {"W–Cl": 2.306}, "bond_order": 0.86, "relaxed_force_constant_N_per_m": 190, "ligand's_intrinsic_charge_e": -0.29}, {"ligand": "Cl", "count": 1, "distances_Å": {"W–Cl": 2.274}, "bond_order": 0.92, "relaxed_force_constant_N_per_m": 235, "ligand's_intrinsic_charge_e": -0.25}, {"ligand": "OH", "count": 2, "distances_Å": {"W–O": 1.841}, "bond_order": 1.1, "relaxed_force_constant_N_per_m": 449, "ligand's_intrinsic_charge_e": -0.2}], "angles_degrees": {"Cl–W–Cl": [88, 92, 176, 180], "Cl–W–O": [81, 90, 99], "O–W–O": [162]}, "centre's_charge_e": {"intrinsic": 1.64, "Bader": 2.86}, "dipole_moment_D": 1.0, "highest_filled_level_eV": -8.69, "orbital_gap_eV": 3.93, "zero_point_energy_kJ_per_mol": 86.5, "entropy_at_298_K_J_per_mol_K": 428, "strongest_harmonic_infrared_bands_[cm⁻¹,km/mol]": [[360, 93], [435, 247], [628, 545], [739, 70], [3880, 506]], "atoms_Å": "W 0.000 0.000 0.000; Cl 1.792 0.602 -1.457; Cl -0.872 -1.477 -1.541; Cl -1.707 -0.572 1.389; Cl 0.745 1.435 1.645; O -0.800 1.406 -0.879; H -0.442 1.967 -1.571; O 1.236 -1.260 0.525; H 2.129 -1.401 0.202"}}, {"species": "WCl4(OH)", "name": "tetrachloro(hydroxo)tungsten", "formula": "HCl4OW", "spin": "doublet", "⟨S²⟩_in_ωB97M-V": 0.754, "starts_relaxed": {"by the learned potential": 24, "by DFT, until clearly higher": 5}, "in_PBE0-D3(BJ)": {"bonds_to_the_centre": [{"ligand": "Cl", "count": 1, "distances_Å": {"W–Cl": 2.291}, "bond_order": 0.9, "relaxed_force_constant_N_per_m": 238, "ligand's_intrinsic_charge_e": -0.31}, {"ligand": "Cl", "count": 2, "distances_Å": {"W–Cl": 2.239}, "bond_order": 1.02, "relaxed_force_constant_N_per_m": 271, "ligand's_intrinsic_charge_e": -0.24}, {"ligand": "Cl", "count": 1, "distances_Å": {"W–Cl": 2.327}, "bond_order": 0.8, "relaxed_force_constant_N_per_m": 201, "ligand's_intrinsic_charge_e": -0.39}, {"ligand": "OH", "count": 1, "distances_Å": {"W–O": 1.84}, "bond_order": 1.07, "relaxed_force_constant_N_per_m": 420, "ligand's_intrinsic_charge_e": -0.23}], "angles_degrees": {"Cl–W–Cl": [90, 92, 114, 176], "Cl–W–O": [88, 89, 123]}, "centre's_charge_e": {"intrinsic": 1.42, "Bader": 2.44}, "centre's_intrinsic_spin_population": 0.84, "dipole_moment_D": 1.59, "highest_filled_level_eV": -6.85, "orbital_gap_eV": 2.45, "zero_point_energy_kJ_per_mol": 49.3, "entropy_at_298_K_J_per_mol_K": 417, "strongest_harmonic_infrared_bands_[cm⁻¹,km/mol]": [[269, 27], [369, 128], [397, 231], [683, 294], [3847, 194]], "atoms_Å": "W 0.000 0.000 0.000; Cl -1.608 1.131 -1.176; Cl -1.537 -0.951 1.321; Cl 0.851 1.909 0.804; Cl 1.681 -1.212 1.059; O 0.561 -0.755 -1.581; H 1.301 -1.370 -1.572"}}, {"species": "OH", "name": "hydroxyl radical", "formula": "HO", "smiles": "[OH]", "spin": "doublet", "⟨S²⟩_in_ωB97M-V": 0.753}], "run_times": ["search over shapes, conformers and spins, with the learned potential OrbMol-v2, 3 runs (2 to 9 atoms): 14 to 54 s each on 4 vCPUs (AMD EPYC, Intel Xeon).", "PBE0-D3(BJ) relaxations and vibrations, in the DFT code (9 atoms): 723 s on 8 vCPUs (AMD EPYC).", "single points in four functionals, with PBE0's charges and bond orders, in the DFT code (9 atoms): 116 s on 8 vCPUs (AMD EPYC).", "PBE0-D3(BJ) relaxations and vibrations, in the DFT code, 2 runs (2 to 7 atoms): 5 to 2,129 s each on 4 vCPUs (AMD EPYC).", "single points in four functionals, with PBE0's charges and bond orders, in the DFT code, 2 runs (2 to 7 atoms): 8 to 191 s each on 4 vCPUs (AMD EPYC).", "PBE0 single points without and with spin–orbit coupling, in the DFT code, 3 runs (2 to 9 atoms): 4 to 82 s each on 4 vCPUs (AMD EPYC).", "CCSD(T) in a triple-zeta basis, and MP2 in a quadruple-zeta one, in the DFT code, 2 runs (7 to 9 atoms): 220 to 583 s each on 16 vCPUs (AMD EPYC).", "CCSD(T) in a triple-zeta basis, and MP2 in a quadruple-zeta one, in the DFT code (2 atoms): 3 s on 4 vCPUs (AMD EPYC).", "PBE0-D3(BJ) single points of the two unrelaxed fragments, in the DFT code (7 atoms): 44 s on 4 vCPUs (AMD EPYC)."]}